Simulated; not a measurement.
{"step": "CH3NH* → CH3N* + H*", "face": "Pt(111)", "about": "Part of a network of reactions for the thermal atomic layer deposition of Pt on itself. The slab was cut from the crystal at rev-vdW-DF2's lattice (a = 3.954 Å), and is 6.8 Å thick, with its lowest 50% of atoms held. In rev-vdW-DF2's tests of this slab with Cl, CO and an adatom, a finer k-mesh than the energies' moved an energy of adsorption by up to 0.02 eV (1.5%), a wider cell (where the site was the same) by 0.03 eV (1.7%), and more held layers by 0.04 eV (2.7%), where the percentages are of those energies' mean size.", "method": "Plane-wave PAW DFT in our DFT code. rev-vdW-DF2 made the structures and vibrations, from starts that learned potentials proposed, and r²SCAN+rVV10, optB88-vdW and RPBE are single points on those structures. optB88-vdW is close kin to rev-vdW-DF2, so their agreement shows little, and RPBE has no dispersion, so it binds large fragments too weakly. A star marks what is adsorbed. Each fragment is alone in its cell on a clean face, where a film that grows is crowded and rough. Energies are electronic, with no zero-point energy unless they say so. The slab is Pt76, with its lowest 38 atoms held, in a cell of 1.29 nm² by 22.5 Å, with a dipole correction. Its k-mesh is 2×2 shifted for structures and 3×3 shifted for energies, which are extrapolated from a Gaussian smearing of 0.2 eV. Each energy had a search for lower electronic states. rev-vdW-DF2's also tested for a magnet, and the other methods have spin only where it found one. Wavenumbers are with the slab held still, so by the reduced mass the stretch of a bond to one of its atoms is too low, by up to about half where that atom is much the lighter. Reactants and products are each at their lowest found, and apart, from runs that aren't among those timed here. Atoms count as bonded within 1.22 times the sum of their covalent radii plus 0.1 Å, and hollows of different stacking aren't told apart.", "search": "The learned potential PET-MAD began 18 scans and 40 guesses with the bonds half made, and refined the lowest, which it also tried at 24 other places. Another learned potential climbed from 32 copies of the lowest tops. DFT tried 2 of the lowest paths, and a lower one may exist. Moves between sites and conformers are taken to be faster than the step. One calculator jumped between all these structures, which is the likely cause of any warning on its trajectory's energy.", "known_errors": ["Against 15 barriers of small molecules on Ru, Rh, Ir and NiAl, derived from measurements (three are those of functionals that match molecular beams, one of them RPBE), the mean absolute error was 0.41 eV (46% of the mean size) in rev-vdW-DF2, 0.50 (55%) in r²SCAN+rVV10, 0.35 (39%) in optB88-vdW and 0.16 (18%) in RPBE. On average rev-vdW-DF2 put the 7 from the gas 0.56 eV (77%) too low, the 5 splittings on the surface 0.29 eV (31%) too low and the 3 recombinations 0.28 eV (22%) too high. In rev-vdW-DF2, 29 differences between them of over 0.2 eV (0.87 on average) were 58% off, and 86% had the right sign. So rev-vdW-DF2 missed our pass mark (0.2 eV and 25%, with differences under 50% off and 85% right in sign). RPBE met it. Trends between faces are barely tested. No measured case had a halogen, a precursor or a large ligand, or was on Mo or a silicide.", "A random 162 steps were searched again on PET-MAD alone, about three times as hard and from another seed. In rev-vdW-DF2 its top was over 0.1 eV lower (about 14% of a typical barrier) in 24, and that much higher in 11. Only 10 of the lower ones were converged saddles that lead to the products, and those were at most 0.5 eV lower.", "As a test of the program alone, VASP made r²SCAN+rVV10 single points on the same structures for 1099 steps of smaller fragments without spin. Its barriers differed from our DFT code's by a mean 0.004 eV (0.6% of their mean size), and by at most 0.03."], "outcome": "The top is a saddle that was converged on DFT's forces, with a negative curvature along its mode. DFT relaxations from its two sides gave the structures before and after it. Those could stop at 0.05 eV/Å, so either may be a shelf and no true minimum.", "top_above_the_reactants_eV": {"rev-vdW-DF2": 1.08, "r²SCAN+rVV10": 1.06, "optB88-vdW": 1.14, "RPBE": 1.18, "range": "0.12 eV, 11% of their mean size (0.08 eV without RPBE)"}, "reaction_energy_eV": {"rev-vdW-DF2": -0.3, "r²SCAN+rVV10": -0.43, "optB88-vdW": -0.22, "RPBE": -0.18, "range": "0.25 eV, 88% of their mean size (0.21 eV without RPBE)", "signs": "agree"}, "rates": {"about": "By transition-state theory, at kT/h over the highest in free energy of the top and the two sides, with no tunnelling, diffusion or count of equivalent paths. Where two fragments meet, a constant is per site, and is to be multiplied by both coverages. The adsorbate's atoms vibrate harmonically on a rigid slab, with imaginary modes and those under 50 cm⁻¹ raised to that, which understates the entropy of what is loosely bound.", "°C": [200, 300, 400], "forward": {"rev-vdW-DF2_zero_point_change_to_the_top_eV": -0.18, "rev-vdW-DF2_prefactor_over_the_top_at_300_°C_per_s": "1.1e+13", "log10_rate_constant_per_s": {"rev-vdW-DF2": [3.4, 5.2, 6.4], "r²SCAN+rVV10": [3.6, 5.3, 6.5], "optB88-vdW": [2.7, 4.6, 5.9], "RPBE": [2.3, 4.3, 5.7], "range": [1.3, 1.0, 0.8], "range_without_RPBE": [0.9, 0.7, 0.6]}}, "backward": {"rev-vdW-DF2_zero_point_change_to_the_top_eV": -0.01, "rev-vdW-DF2_prefactor_over_the_top_at_300_°C_per_s": "1.5e+13", "log10_rate_constant_per_s": {"rev-vdW-DF2": [-1.6, 1.1, 2.9], "r²SCAN+rVV10": [-2.7, 0.1, 2.1], "optB88-vdW": [-1.4, 1.2, 3.1], "RPBE": [-1.4, 1.2, 3.0], "range": [1.3, 1.1, 1.0], "range_without_RPBE": [1.3, 1.1, 1.0]}}}, "in_rev-vdW-DF2": {"apart": {"CH3NH*": "N to 2 Pt", "CH3N*": "N to 3 Pt", "H*": "H to 3 Pt"}, "along_the_path": {"before": {"eV_against_the_top_on_the_structures_mesh": -1.08, "parting_N5–H6_Å": 1.03, "bonded": "N to 2 Pt"}, "top": {"eV_against_the_top_on_the_structures_mesh": 0.0, "parting_N5–H6_Å": 1.46, "bonded": "N to 3 Pt; H to 1 Pt"}, "after": {"eV_against_the_top_on_the_structures_mesh": -1.13, "parting_N5–H6_Å": 2.64, "bonded": "N to 3 Pt; H to 1 Pt"}}, "at_the_top": {"bonds_to_the_slab_Å": {"N5–Pt(s)": [2.03, 2.03, 2.33], "H6–Pt(s)": [1.63]}, "own_bonds_Å": {"C1–H2": 1.1, "C1–H3": 1.1, "C1–H4": 1.1, "C1–N5": 1.48}, "bader_charge_e": -0.18, "bader_charges_e": {"C1": 0.3, "H2": 0.04, "H3": 0.06, "H4": 0.04, "N5": -0.77, "H6": 0.15}, "work_function_eV": {"clean": 5.95, "with_it": 5.32}, "d_band_centre_of_the_bonded_atoms_when_clean_eV": -2.18, "largest_move_of_a_slab_atom_Å": 0.18, "wavenumbers_cm-1": "1100i 146 158 215 276 350 434 520 953 1068 1079 1373 1412 1416 1932 2927 3006 3014", "structure_Å": "C1 0.00 0.00 2.72; H2 0.66 -0.73 3.22; H3 0.44 1.00 2.78; H4 -0.99 0.01 3.21; N5 -0.15 -0.35 1.29; H6 -0.72 -1.66 1.60; Pt(s) 1.48 -0.34 0.08; Pt(s) -0.94 -2.17 0.07; Pt(s) -1.25 0.85 0.07"}}, "run_times": ["a search for a fragment's poses with the learned potential PET-MAD (82 atoms): 216 s on 16 vCPUs (AMD EPYC).", "a search for a step's saddles with the learned potential PET-MAD (82 atoms): 1,037 s on 16 vCPUs (AMD EPYC).", "rev-vdW-DF2 search for a saddle and its ends in our DFT code, with the learned potential PET-MAD choosing the steps (82 atoms): 828 s on 16 vCPUs (AMD EPYC).", "rev-vdW-DF2 relaxation of a slab in our DFT code (76 atoms): 85 s on 16 vCPUs (Intel Xeon).", "rev-vdW-DF2 single point on a slab in our DFT code, with a search for lower electronic states, 3 runs (76 to 82 atoms): 46 to 499 s each on 16 vCPUs (AMD EPYC, Intel Xeon).", "r²SCAN+rVV10 single point on a slab in our DFT code, with a search for lower electronic states, 2 runs (76 to 82 atoms): 208 to 209 s each on 16 vCPUs (AMD EPYC).", "optB88-vdW single point on a slab in our DFT code, with a search for lower electronic states, 2 runs (76 to 82 atoms): 71 to 103 s each on 16 vCPUs (AMD EPYC).", "RPBE single point on a slab in our DFT code, with a search for lower electronic states, 2 runs (76 to 82 atoms): 77 to 78 s each on 16 vCPUs (AMD EPYC, Intel Xeon).", "searches for saddles and their ends with a learned potential, and not DFT (82 atoms): 15 s on one shared H100.", "rev-vdW-DF2 force constants of an adsorbate by finite differences in our DFT code (82 atoms): 835 s on 16 vCPUs (Intel Xeon)."]}